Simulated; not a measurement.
{"formula": "Ir4InSn6", "space_group": "I-42m", "property": "plasma frequency and Fermi velocity", "method": {"name": "r²SCAN", "program": "The DFT code and BoltzTraP2 26.3.1", "known_error": "In our tests on 28 metals, its plasma frequencies missed the measured ones by 13% in the median and were mostly too high, most of all in the magnets Fe and FeSn, at 1.7 and 2.6 times the measured."}, "notes": ["BoltzTraP2 interpolated the bands from 102 irreducible k-points. The sums over the Fermi surface are at 300 K, without spin–orbit coupling. The plasma frequency is Drude's, unscreened. All electrons are taken to have one mean free path λ, which isn't calculated. Correlations that make electrons heavier are left out."], "structure": {"cell": {"a": 6.956, "c": 9.723}, "sites": [["Ir", "8i", 0.1907, 0.1907, 0.4231], ["In", "2a", 0, 0, 0], ["Sn", "4c", 0, 0.5, 0], ["Sn", "8i", 0.1559, 0.1559, 0.7056]], "relaxed_in": "r²SCAN", "starting_structure": "a calculated one from the Alexandria database"}, "values": {"plasma_frequency_eV": 3.07, "rms_fermi_velocity_1e5_m_per_s": 5.41, "resistivity_times_mean_free_path_1e-16_ohm_m2": 30.3, "lowest_plasma_frequency_eV": 1.83, "highest_plasma_frequency_eV": 3.53, "resistivity_times_mean_free_path_along_best_axis_1e-16_ohm_m2": 23.3, "resistivity_times_mean_free_path_along_worst_axis_1e-16_ohm_m2": 76.5}, "ground_state": {"method": "r²SCAN", "program": "dft", "energy_above_hull_meV_per_atom": 80, "magnetic_order": "none"}, "notes_on_the_results": {"notes": ["The plasma frequency is 3.53 eV in the ab plane and 1.83 along c, with a root mean square of 3.07. On their own k-mesh, these sums have 0.26 states per eV and atom at the Fermi level.", "The resistivity times λ is 23.3 × 10⁻¹⁶ Ω m² in the ab plane and 76.5 along c, with a harmonic mean of 30.3."]}, "run_times": {"this_property": ["r²SCAN single point with band energies (11 atoms, 192 k-points, bands at 40 k-points): 29 s on 4 vCPUs (Intel Xeon).", "r²SCAN single point with band energies, 2 runs (11 atoms, 192 k-points): 15 s (bands at 102 k-points) and 51 s (bands at 320 k-points) on 16 vCPUs (AMD EPYC).", "BoltzTraP2, band interpolation and Boltzmann transport, 2 runs (11 atoms, 5 bands): 3 s (40 irreducible k-points) and 3 s (102 irreducible k-points) on 4 vCPUs (AMD EPYC).", "Together these used 20 vCPU-minutes."]}}